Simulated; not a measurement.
{"formula": "TmCrO4", "space_group": "I4_122", "property": "relaxed structure and formation energy", "method": {"name": "r²SCAN+U (U = 1 eV on Cr)", "program": "our DFT code", "known_error": "On oxides and halides with a U in our tests, it missed measured formation enthalpies by 0.03 eV per atom and volumes by 1% on average. Its competing phases and elements may have used any of our builds. Put on one zero, their energies agreed within 0.13 meV per atom in nine of ten, but about one magnetic run in fifty ended in another state."}, "notes": ["A learned potential took the relaxation's first steps, and DFT finished it. No distortion of lower symmetry was looked for, except any that an order of spins or orbitals brings, so the crystal may be unstable against one.", "The hull is built from a list of measured and predicted phases of these elements, in the same method. Most of those were relaxed by a learned potential and then loosely by DFT, which in a few left the potential's cell as it was.", "The energies of the metals with a U, and of O₂, F₂ and Cl₂, each have a shift that is fitted to measured formation enthalpies.", "The formation energy is relative to hcp Tm (taken without spin, though weak 5d moments would lower that metal by about 25 meV per atom in r²SCAN with 4f frozen), Cr's fitted energy and O₂'s fitted energy.", "Tm is calculated as trivalent, with its 4f electrons held in the core, so their moment and levels are left out. Its PAW file is pslibrary's, regenerated with an added f projector that was set by agreement with VASP.", "Holding 4f in the core leaves false steps in formation energy from one lanthanide to the next. In our tests against measurement, and relative to La₂O₃, the sesquioxides in plain r²SCAN are bound too weakly by 0.4 eV for each Pr, 0.25 for Nd and 0.1 for Sm, and too strongly by up to 0.1 for Tb to Er and 0.2 for Tm. Gd's and Lu's, with 4f in the valence, are 0.15 and 0.2 too weak on that scale. The steps are smaller in alloys. The energy above the hull mostly cancels these steps. A frozen 4f shell overstates the lanthanides' contraction. In our r²SCAN tests against measured cells, insulators' volumes were typically 2% too large with Pr or Nd and 1 to 2% too small with Dy to Tm, against 0.5% too large with Y, La or Lu. Tm's empty 4f level may really lie below the conduction band, and narrow the gap.", "r²SCAN+U can choose the wrong magnetic order, or give one to a crystal that really has none.", "With a U, an order of the d orbitals can distort a crystal far more than it really does."], "caution": "Some of these results are doubtful; see the notes after them.", "values": {"formation_energy_eV_per_atom": -2.83, "energy_above_hull_meV_per_atom": 0, "band_gap_eV": 0.38, "gap_is_direct": false, "least_direct_gap_eV": 0.62, "density_g_per_cm3": 6.24, "volume_Å3_per_atom": 12.65, "magnetic_order_without_4f_moments": "ferromagnetic", "kind_of_order_is_decided_in_this_method": true, "net_moment_without_4f_moments_μB_per_formula_unit": 1.0, "dimensions_of_bonding": 3, "is_polar": false, "nearest_neighbours_Å": {"Cr–O": 1.69, "Tm–O": 2.26}, "neighbours": {"Tm": "8 O (4 at 2.26 and 4 at 2.38 Å)", "Cr": "4 O at 1.69 Å [CrO₄ tetrahedron, angles 100 to 116°]", "O": "1 Cr at 1.69 Å and 2 Tm at 2.26 and 2.38 Å"}, "shortest_distances_of_other_pairs_Å": {"Tm–Cr": 3.09, "Tm–Tm": 3.83, "Cr–Cr": 3.83}, "lowest_mixture_of_other_formulas": [{"formula": "Tm2Cr3O12", "space_group": "Fddd", "share_of_atoms": 0.567, "formation_energy_eV_per_atom": -2.421, "structure_is_by_analogy": true}, {"formula": "TmCrO3", "space_group": "Pnma", "share_of_atoms": 0.222, "formation_energy_eV_per_atom": -3.289, "structure_is_from": "the Materials Project"}, {"formula": "Tm5Cr2O12", "space_group": "C2", "share_of_atoms": 0.211, "formation_energy_eV_per_atom": -3.402, "structure_is_by_analogy": true}], "energy_above_that_mixture_meV_per_atom": -9}, "measured": ["Measured at an unlisted temperature, in space group I4_1/amd: a = 7.032 Å and c = 6.181 Å (Sáez-Puche et al., Journal of Solid State Chemistry 171, 161, 2003; COD 1532139). The relaxed volume is 0.7% smaller. The relaxed crystal is less symmetric than the measured one: its cell's shape differs by strains of up to 0.1%, and its atoms are displaced by up to 0.04 Å.", "Measured on TmCrO4 (I41/amd): volume 12.74 Å³/atom (diffraction)."], "structure": {"cell": {"a": 7.012, "c": 6.173}, "sites": [["Tm", "4a", 0, 0, 0], ["Cr", "4b", 0, 0, 0.5], ["O", "16g", 0.0047, 0.1848, 0.3237]], "relaxed_in": "r²SCAN+U (U = 1 eV on Cr)", "before_relaxation": {"source": "a measured one from the Crystallography Open Database", "space_group": "I4_1/amd", "origin_choice": 2, "cell": {"a": 7.032, "c": 6.181}, "sites": [["Tm", "4a", 0, 0.75, 0.125], ["Cr", "4b", 0, 0.25, 0.375], ["O", "16h", 0, 0.063, 0.197]]}}, "notes_on_the_results": {"notes": ["The crystal's structure is within 0.1 Å of space group I4_1/amd.", "The crystal's relaxation began in space group I4_1/amd with 12 atoms in the primitive cell, and didn't keep that symmetry.", "Through its 8 O, Tm shares edges with 4 Tm and 2 Cr, and corners with 4 Cr. Through its 4 O, Cr shares edges with 2 Tm, and corners with 4 Tm.", "Learned potentials relaxed some other structures of this formula and put them higher, and DFT didn't calculate them, so one may still be lower.", "Occupations of the d shells' natural orbitals, out of 1 for each spin, with U = 1 eV on Cr: Cr, majority 0.95, 0.45, 0.43, 0.41, 0.38 and minority 0.38, 0.36 × 2, 0.32, 0.25.", "The electrons with a U may settle in several states, and this is the lowest that a search found in this cell. The orbitals with a U have less symmetry than the starting structure, and the atoms were free to follow.", "The band gap is indirect, from a point near k = (0.5, 0.5, 0.43) to a point near k = (0.22, 0.22, 0). Both edges of the gap belong to the majority spin. The least direct gap within one spin lies at a point near k = (0.37, 0.37, 0.22). Here k is in the reciprocal axes of the conventional cell.", "In our tests on oxides of tetravalent or pentavalent Cr, so narrow a gap in r²SCAN with a U was typically a quarter of HSE06's. So it may be several times too narrow, though the only one that we could set against measurement was too wide."]}, "run_times": {"relaxation_and_ground_state": ["Our DFT code, r²SCAN+U single point, 16 runs: from 9 s (12 atoms, 5×5×5 k-mesh, light settings) to 48 s (24 atoms, 54 k-points, spin-polarised, light settings) on 4 vCPUs (AMD EPYC), summing to 5.3 min.", "Our DFT code, r²SCAN+U single point, 7 runs (spin-polarised, light settings): from 21 s (24 atoms, 64 k-points) to 41 s (48 atoms, 32 k-points) on 16 vCPUs (AMD EPYC), summing to 3.3 min.", "Our DFT code, r²SCAN+U search for the lowest filling of the orbitals, 3 runs (12 atoms, 3×3×3 k-mesh, spin-polarised, light settings): 9 s to 1.9 min each on 4 vCPUs (AMD EPYC), summing to 3.0 min.", "Our DFT code, r²SCAN+U relaxation, 6 runs (spin-polarised): from 10 s (12 atoms, 5×5×5 k-mesh, 2 steps) to 60 s (48 atoms, 64 k-points, 3 steps) on 16 vCPUs (AMD EPYC), summing to 2.6 min.", "Our DFT code, r²SCAN+U single point with band energies, 2 runs (12 atoms, 256 k-points, spin-polarised): 13 s (bands at 40 k-points) and 18 s (bands at 96 k-points) on 16 vCPUs (AMD EPYC).", "Our DFT code, r²SCAN+U single point with band energies (12 atoms, 256 k-points, bands at 10 k-points, spin-polarised): 27 s on 4 vCPUs (AMD EPYC).", "Together these used 2.3 vCPU-hours."]}}